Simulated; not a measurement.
{"series": "Responses to fields and strains: Al0.75Sc0.25N with n Y on cation sites, in a cell of 48 formula units, as a film at +1% strain", "what_changes": "the number n", "about": "These values are gathered from the members' own records, and the series may have further members that aren't given here. A pair of members is compared in the methods that have both. The methods disagree on it if two put it in opposite orders, each by more than any stated margin, and it's otherwise too close to tell if one is within that margin. Signs are counted likewise. A percentage is null where the mean size is within the margin. Agreement between methods doesn't show that they're right.", "quantities": [{"quantity": "the wurtzite phase's static permittivity along c", "methods_and_checks": ["DFT, for one domain at 0 K, from structures that the learned potential PET-MAD proposed. Each functional has its own relaxations. Against measurements, the static permittivity of stress-free cells in r²SCAN+rVV10 had errors of −35 to +15% (9 values) in AlN and its alloys."], "members": [{"member": "n = 0 (Al36Sc12N48)", "r²SCAN+rVV10": 12.62, "r²SCAN": 12.62, "PBEsol": 13.58, "LDA": 13.38}, {"member": "n = 4 (Al32Sc12Y4N48)", "r²SCAN+rVV10": 14.0, "r²SCAN": 14.03, "PBEsol": 15.1, "LDA": 14.85}, {"member": "n = 8 (Al28Sc12Y8N48)", "r²SCAN+rVV10": 15.13, "r²SCAN": 15.14, "PBEsol": 16.43, "LDA": 16.2}], "agreement": {"margin": 0.05, "all methods": {"on_each_member's_sign": {"agree": 3, "disagree": 0}, "on_each_pair's_order": {"agree": 3, "disagree": 0}}, "r²SCAN against r²SCAN+rVV10": {"on_each_member's_sign": {"agree": 3, "disagree": 0}, "on_each_pair's_order": {"agree": 3, "disagree": 0}, "mean_difference": 0.0133, "mean_absolute_difference_as_percent_of_the_mean_size": 0.1, "mean_absolute_difference_in_changes_between_members_as_percent_of_their_mean_size": 1.2}, "PBEsol against r²SCAN+rVV10": {"on_each_member's_sign": {"agree": 3, "disagree": 0}, "on_each_pair's_order": {"agree": 3, "disagree": 0}, "mean_difference": 1.12, "mean_absolute_difference_as_percent_of_the_mean_size": 8.0, "mean_absolute_difference_in_changes_between_members_as_percent_of_their_mean_size": 13.5}, "LDA against r²SCAN+rVV10": {"on_each_member's_sign": {"agree": 3, "disagree": 0}, "on_each_pair's_order": {"agree": 3, "disagree": 0}, "mean_difference": 0.893, "mean_absolute_difference_as_percent_of_the_mean_size": 6.4, "mean_absolute_difference_in_changes_between_members_as_percent_of_their_mean_size": 12.4}}}, {"quantity": "the wurtzite phase's e33, in C/m²", "methods_and_checks": ["DFT, for one domain at 0 K, from structures that the learned potential PET-MAD proposed. Each functional has its own relaxations. Against measurements, the constants e of stress-free cells in r²SCAN+rVV10 had errors of −13 to +24% (14 values) in AlN and its alloys."], "members": [{"member": "n = 0 (Al36Sc12N48)", "r²SCAN+rVV10": 2.56, "r²SCAN": 2.48, "PBEsol": 2.72, "LDA": 2.87}, {"member": "n = 4 (Al32Sc12Y4N48)", "r²SCAN+rVV10": 2.64, "r²SCAN": 2.57, "PBEsol": 2.84, "LDA": 2.96}, {"member": "n = 8 (Al28Sc12Y8N48)", "r²SCAN+rVV10": 2.8, "r²SCAN": 2.72, "PBEsol": 3.06, "LDA": 3.19}], "agreement": {"margin": 0.015, "all methods": {"on_each_member's_sign": {"agree": 3, "disagree": 0}, "on_each_pair's_order": {"agree": 3, "disagree": 0}}, "r²SCAN against r²SCAN+rVV10": {"on_each_member's_sign": {"agree": 3, "disagree": 0}, "on_each_pair's_order": {"agree": 3, "disagree": 0}, "mean_difference": -0.0767, "mean_absolute_difference_as_percent_of_the_mean_size": 2.9, "mean_absolute_difference_in_changes_between_members_as_percent_of_their_mean_size": 4.2}, "PBEsol against r²SCAN+rVV10": {"on_each_member's_sign": {"agree": 3, "disagree": 0}, "on_each_pair's_order": {"agree": 3, "disagree": 0}, "mean_difference": 0.207, "mean_absolute_difference_as_percent_of_the_mean_size": 7.8, "mean_absolute_difference_in_changes_between_members_as_percent_of_their_mean_size": 41.7}, "LDA against r²SCAN+rVV10": {"on_each_member's_sign": {"agree": 3, "disagree": 0}, "on_each_pair's_order": {"agree": 3, "disagree": 0}, "mean_difference": 0.34, "mean_absolute_difference_as_percent_of_the_mean_size": 12.8, "mean_absolute_difference_in_changes_between_members_as_percent_of_their_mean_size": 33.3}}}, {"quantity": "the wurtzite phase's d33 with its plane clamped, in pm/V", "methods_and_checks": ["DFT, for one domain at 0 K, from structures that the learned potential PET-MAD proposed. Each functional has its own relaxations. Against measurements, the constants d of stress-free cells in r²SCAN+rVV10 had errors of −22 to +28% (9 values) in AlN and its alloys."], "members": [{"member": "n = 0 (Al36Sc12N48)", "r²SCAN+rVV10": 11.45, "r²SCAN": 10.96, "PBEsol": 13.73, "LDA": 14.14}, {"member": "n = 4 (Al32Sc12Y4N48)", "r²SCAN+rVV10": 12.81, "r²SCAN": 12.4, "PBEsol": 15.6, "LDA": 15.68}, {"member": "n = 8 (Al28Sc12Y8N48)", "r²SCAN+rVV10": 15.52, "r²SCAN": 14.96, "PBEsol": 19.36, "LDA": 19.5}], "agreement": {"margin": 0.05, "all methods": {"on_each_member's_sign": {"agree": 3, "disagree": 0}, "on_each_pair's_order": {"agree": 3, "disagree": 0}}, "r²SCAN against r²SCAN+rVV10": {"on_each_member's_sign": {"agree": 3, "disagree": 0}, "on_each_pair's_order": {"agree": 3, "disagree": 0}, "mean_difference": -0.487, "mean_absolute_difference_as_percent_of_the_mean_size": 3.7, "mean_absolute_difference_in_changes_between_members_as_percent_of_their_mean_size": 3.7}, "PBEsol against r²SCAN+rVV10": {"on_each_member's_sign": {"agree": 3, "disagree": 0}, "on_each_pair's_order": {"agree": 3, "disagree": 0}, "mean_difference": 2.97, "mean_absolute_difference_as_percent_of_the_mean_size": 22.4, "mean_absolute_difference_in_changes_between_members_as_percent_of_their_mean_size": 38.3}, "LDA against r²SCAN+rVV10": {"on_each_member's_sign": {"agree": 3, "disagree": 0}, "on_each_pair's_order": {"agree": 3, "disagree": 0}, "mean_difference": 3.18, "mean_absolute_difference_as_percent_of_the_mean_size": 24.0, "mean_absolute_difference_in_changes_between_members_as_percent_of_their_mean_size": 31.7}}}, {"quantity": "the wurtzite phase's thickness coupling kt², in %", "methods_and_checks": ["DFT, for one domain at 0 K, from structures that the learned potential PET-MAD proposed. Each functional has its own relaxations. Against measurements, the coupling of stress-free cells in r²SCAN+rVV10 had errors of −4 to +94% (7 values) in AlN and its alloys."], "members": [{"member": "n = 0 (Al36Sc12N48)", "r²SCAN+rVV10": 20.8, "r²SCAN": 19.6, "PBEsol": 23.7, "LDA": 25.5}, {"member": "n = 4 (Al32Sc12Y4N48)", "r²SCAN+rVV10": 21.4, "r²SCAN": 20.4, "PBEsol": 24.9, "LDA": 26.1}, {"member": "n = 8 (Al28Sc12Y8N48)", "r²SCAN+rVV10": 24.5, "r²SCAN": 23.3, "PBEsol": 28.9, "LDA": 30.3}], "agreement": {"margin": 0.15, "all methods": {"on_each_member's_sign": {"agree": 3, "disagree": 0}, "on_each_pair's_order": {"agree": 3, "disagree": 0}}, "r²SCAN against r²SCAN+rVV10": {"on_each_member's_sign": {"agree": 3, "disagree": 0}, "on_each_pair's_order": {"agree": 3, "disagree": 0}, "mean_difference": -1.13, "mean_absolute_difference_as_percent_of_the_mean_size": 5.1, "mean_absolute_difference_in_changes_between_members_as_percent_of_their_mean_size": 5.4}, "PBEsol against r²SCAN+rVV10": {"on_each_member's_sign": {"agree": 3, "disagree": 0}, "on_each_pair's_order": {"agree": 3, "disagree": 0}, "mean_difference": 3.6, "mean_absolute_difference_as_percent_of_the_mean_size": 16.2, "mean_absolute_difference_in_changes_between_members_as_percent_of_their_mean_size": 40.5}, "LDA against r²SCAN+rVV10": {"on_each_member's_sign": {"agree": 3, "disagree": 0}, "on_each_pair's_order": {"agree": 3, "disagree": 0}, "mean_difference": 5.07, "mean_absolute_difference_as_percent_of_the_mean_size": 22.8, "mean_absolute_difference_in_changes_between_members_as_percent_of_their_mean_size": 29.7}}}, {"quantity": "the wurtzite phase's C33, in GPa", "methods_and_checks": ["DFT, for one domain at 0 K, from structures that the learned potential PET-MAD proposed. Each functional has its own relaxations. Against measurements, the stiffness of stress-free cells in r²SCAN+rVV10 had errors of −16 to +14% (19 values) in AlN and its alloys."], "members": [{"member": "n = 0 (Al36Sc12N48)", "r²SCAN+rVV10": 224.0, "r²SCAN": 226.0, "PBEsol": 198.0, "LDA": 203.0}, {"member": "n = 4 (Al32Sc12Y4N48)", "r²SCAN+rVV10": 206.0, "r²SCAN": 207.0, "PBEsol": 182.0, "LDA": 189.0}, {"member": "n = 8 (Al28Sc12Y8N48)", "r²SCAN+rVV10": 181.0, "r²SCAN": 182.0, "PBEsol": 158.0, "LDA": 164.0}], "agreement": {"margin": 1.5, "all methods": {"on_each_member's_sign": {"agree": 3, "disagree": 0}, "on_each_pair's_order": {"agree": 3, "disagree": 0}}, "r²SCAN against r²SCAN+rVV10": {"on_each_member's_sign": {"agree": 3, "disagree": 0}, "on_each_pair's_order": {"agree": 3, "disagree": 0}, "mean_difference": 1.33, "mean_absolute_difference_as_percent_of_the_mean_size": 0.7, "mean_absolute_difference_in_changes_between_members_as_percent_of_their_mean_size": 2.3}, "PBEsol against r²SCAN+rVV10": {"on_each_member's_sign": {"agree": 3, "disagree": 0}, "on_each_pair's_order": {"agree": 3, "disagree": 0}, "mean_difference": -24.3, "mean_absolute_difference_as_percent_of_the_mean_size": 11.9, "mean_absolute_difference_in_changes_between_members_as_percent_of_their_mean_size": 7.0}, "LDA against r²SCAN+rVV10": {"on_each_member's_sign": {"agree": 3, "disagree": 0}, "on_each_pair's_order": {"agree": 3, "disagree": 0}, "mean_difference": -18.3, "mean_absolute_difference_as_percent_of_the_mean_size": 9.0, "mean_absolute_difference_in_changes_between_members_as_percent_of_their_mean_size": 9.3}}}]}